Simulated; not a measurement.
{"formula": "Na4IrO5", "space_group": "I4", "property": "effective masses", "method": {"name": "r²SCAN without spin–orbit coupling or phonons, as the bare bands' conductivity masses, averaged over each edge's carriers at 300 K", "program": "The DFT code and BoltzTraP2 26.3.1", "known_error": "We have no test on magnets or on bands as narrow as its holes', whose masses depend strongly on the functional, and whose real carriers often hop as small polarons."}, "notes": ["A carrier's mass is the harmonic mean over directions.", "The distance to the next band is the least at one k-point, among the states within 0.1 eV of the edge.", "Spin–orbit coupling on its heavy atoms can change the masses markedly.", "The moments are held in their order, which a real crystal may have lost at 300 K. Another order, even of nearly the same energy, can halve or double a heavy mass.", "Values are capped at 50 mₑ. A heavier mass is only rough, and the interpolation's noise can make it far too light.", "The remaining notes are on the crystal's structure and ground state.", "With spin–orbit coupling a gap in r²SCAN is usually too narrow, so it needn't be nearer the real one than the gap without.", "The magnetic orders were compared without spin–orbit coupling, which is strong on Ir, and can change which is lowest.", "r²SCAN can choose the wrong magnetic order, or give one to a crystal that really has none."], "caution": "Some of these results are doubtful; see the notes after them.", "structure": {"cell": {"a": 7.214, "c": 4.71}, "sites": [["Na", "8c", 0.0968, 0.3016, 0], ["Ir", "2a", 0, 0, 0.4594], ["O", "2a", 0, 0, 0.0639], ["O", "8c", 0.0799, 0.2516, 0.506]], "relaxed_in": "r²SCAN", "starting_structure": "a calculated one from the Alexandria database"}, "values": {"electron_mass_mₑ": 0.86, "electron_masses_by_direction_mₑ": {"in the ab plane": "over 50", "along c": 0.29}, "electron_density_of_states_mass_mₑ": 5.1, "effective_density_of_conduction_states_at_300_K_per_cm3": 2.9e+20, "distance_to_the_next_conduction_band_of_its_spin_eV": 0.34, "hole_mass_mₑ": 12, "hole_masses_by_direction_mₑ": {"in the ab plane": 8.5, "along c": "over 50"}, "hole_density_of_states_mass_mₑ": 9.0, "effective_density_of_valence_states_at_300_K_per_cm3": 6.8e+20, "distance_to_the_next_valence_band_of_its_spin_eV": 0.03}, "ground_state": {"method": "r²SCAN", "program": "dft", "energy_above_hull_meV_per_atom": 75, "magnetic_order": "antiferromagnetic"}, "notes_on_the_results": {"notes": ["Electrons: 190 mₑ in the ab plane and 0.29 along c, with a harmonic mean of 0.86. Their density-of-states mass, with all bands and valleys, is 5.07 mₑ. At the edge's own wavevector, the next band of its spin lies 0.45 eV higher. Among the states within 0.1 eV of the edge, that vertical distance falls to about 0.34 eV.", "Holes: 8.54 mₑ in the ab plane and 55 along c, with a harmonic mean of 11.9. Their density-of-states mass, with all bands and valleys, is 9.02 mₑ. At the edge's own wavevector, the next band of its spin lies 0.21 eV lower. Among the states within 0.1 eV of the edge, that vertical distance falls to about 0.03 eV.", "The gap of these bands, 0.83 eV, is well under HSE06's, 2.04, so a light band's mass is probably too light.", "The magnetic cell is twice as large as the crystal's primitive cell. That folds the bands, so the next band can be the same one, brought from another wavevector.", "The remaining notes are on the crystal's structure and ground state.", "The crystal lies 75 meV per atom above another structure of this formula, one built by analogy with a form of K₄UO₅, in space group P-1.", "Without a U, the gap in r²SCAN of a compound with moments on an open d shell can be several times too narrow."]}, "run_times": {"this_property": ["r²SCAN single point with band energies, 6 runs (20 atoms, 160 k-points, spin-polarised): from 22 s (bands at 36 k-points) to 2.6 min (bands at 320 k-points) on 16 vCPUs (Intel Xeon), summing to 7.8 min.", "BoltzTraP2, band interpolation and Boltzmann transport (20 atoms, 12 bands, 700 irreducible k-points): 20 s on 4 vCPUs (Intel Xeon).", "Together these used 2.1 vCPU-hours."]}}